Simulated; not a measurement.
{"formula": "LaNiSi2", "space_group": "Cmcm", "property": "Raman spectrum", "method": {"name": "harmonic modes at Γ, from force constants by perturbation theory in r²SCAN", "program": "The DFT code, with our own scripts for the modes and their symmetries", "known_error": "In our tests on 8 metals, half of 23 measured Raman lines were met within 2.1%, but three were 13 to 15% off."}, "notes": ["Only a few kinds of bond are examined in naming a mode's motion, so it may also stretch others.", "The lines' areas aren't calculated.", "The k-points can move a metal's low modes far: in our tests a denser mesh raised one by half in one metal, and made a large imaginary one real in another."], "caution": "Some of these results are doubtful; see the notes after them.", "structure": {"cell": {"a": 4.229, "b": 16.627, "c": 4.095}, "sites": [["La", "4c", 0, 0.108, 0.25], ["Ni", "4c", 0, 0.3177, 0.25], ["Si", "4c", 0, 0.4591, 0.25], ["Si", "4c", 0, 0.75, 0.25]], "relaxed_in": "r²SCAN", "starting_structure": "a calculated one from the Materials Project"}, "values": {"lines_allowed_by_symmetry": 12, "strongest_line_cm-1": null, "strongest_line_percent_of_area": null, "strongest_line_efficiency_1e-9_per_cm_per_sr": null, "total_efficiency_1e-9_per_cm_per_sr": null, "lines": [{"frequency_cm-1": 106, "symmetry": "B1g", "kinetic_energy_and_motion": "La 67%, Si 21%"}, {"frequency_cm-1": 110, "symmetry": "B3g", "kinetic_energy_and_motion": "La 81%"}, {"frequency_cm-1": 120, "symmetry": "B1g", "kinetic_energy_and_motion": "Ni 54%, Si 24%, La 22%"}, {"frequency_cm-1": 130, "symmetry": "Ag", "kinetic_energy_and_motion": "La 99%"}, {"frequency_cm-1": 131, "symmetry": "B3g", "kinetic_energy_and_motion": "Ni 63%, Si 20%, La 17%"}, {"frequency_cm-1": 203, "symmetry": "B1g", "kinetic_energy_and_motion": "Si 90%"}, {"frequency_cm-1": 206, "symmetry": "Ag", "kinetic_energy_and_motion": "Ni 94%"}, {"frequency_cm-1": 277, "symmetry": "B1g", "kinetic_energy_and_motion": "Si 66%, Ni 31%; stretches Ni–Si and Si–Si"}, {"frequency_cm-1": 304, "symmetry": "Ag", "kinetic_energy_and_motion": "Si 100%; stretches Ni–Si"}, {"frequency_cm-1": 322, "symmetry": "B3g", "kinetic_energy_and_motion": "Si 71%, Ni 28%; stretches Ni–Si and Si–Si"}, {"frequency_cm-1": 326, "symmetry": "B3g", "kinetic_energy_and_motion": "Si 98%; stretches Si–Si"}, {"frequency_cm-1": 363, "symmetry": "Ag", "kinetic_energy_and_motion": "Si 95%; stretches Ni–Si and Si–Si"}], "optical_modes_by_where_symmetry_allows_them": {"Raman": "4Ag + 4B1g + 4B3g", "infrared": "3B1u + 3B2u + 3B3u"}}, "ground_state": {"method": "r²SCAN", "program": "dft", "energy_above_hull_meV_per_atom": 0, "magnetic_order": "none"}, "notes_on_the_results": {"notes": ["In r²SCAN the crystal has no gap, so any laser would be in resonance.", "A separate calculation of its harmonic spectrum, by frozen waves, found no imaginary mode at its own wavevectors."]}, "run_times": {"this_property": ["r²SCAN DFPT Γ-point phonons with their ground state (8 atoms, 576 k-points): 11 min on 16 vCPUs (AMD EPYC)."]}}